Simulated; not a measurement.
{"formula": "La4Ni2Cu", "space_group": "Cc", "property": "plasma frequency and Fermi velocity", "method": {"name": "r²SCAN", "program": "The DFT code and BoltzTraP2 26.3.1", "known_error": "In our tests on 28 metals, its plasma frequencies missed the measured ones by 13% in the median and were mostly too high, most of all in the magnets Fe and FeSn, at 1.7 and 2.6 times the measured."}, "notes": ["BoltzTraP2 interpolated the bands from 1243 irreducible k-points. The sums over the Fermi surface are at 300 K, without spin–orbit coupling. The plasma frequency is Drude's, unscreened. All electrons are taken to have one mean free path λ, which isn't calculated. Correlations that make electrons heavier are left out."], "structure": {"cell": {"a": 8.61, "b": 14.539, "c": 7.115, "beta": 126.4}, "sites": [["La", "4a", 0, 0.0278, 0], ["La", "4a", 0.0238, 0.4637, 0.8188], ["La", "4a", 0.0586, 0.2742, 0.1616], ["La", "4a", 0.1971, 0.1882, 0.7735], ["Ni", "4a", 0.2603, 0.0922, 0.4346], ["Ni", "4a", 0.3367, 0.3504, 0.0969], ["Cu", "4a", 0.2918, 0.3692, 0.7031]], "relaxed_in": "r²SCAN", "starting_structure": "a calculated one from the Alexandria database"}, "values": {"plasma_frequency_eV": 1.78, "rms_fermi_velocity_1e5_m_per_s": 1.94, "resistivity_times_mean_free_path_1e-16_ohm_m2": 32.3, "lowest_plasma_frequency_eV": 1.72, "highest_plasma_frequency_eV": 1.84, "resistivity_times_mean_free_path_along_best_axis_1e-16_ohm_m2": 30.0, "resistivity_times_mean_free_path_along_worst_axis_1e-16_ohm_m2": 35.0}, "ground_state": {"method": "r²SCAN", "program": "dft", "energy_above_hull_meV_per_atom": 37, "magnetic_order": "none"}, "notes_on_the_results": {"notes": ["The plasma frequency is 1.84 eV at 14° from c, 1.78 along b and 1.72 at 14° from the normal to the bc plane, with a root mean square of 1.78. On their own k-mesh, these sums have 0.82 states per eV and atom at the Fermi level.", "The resistivity times λ is 30.0 × 10⁻¹⁶ Ω m² at 2° from c, 32.3 along b and 35.0 at 2° from the normal to the bc plane, with a harmonic mean of 32.3."]}, "run_times": {"this_property": ["r²SCAN single point with band energies, 8 runs (14 atoms, 150 k-points): from 33 s (bands at 63 k-points) to 2.1 min (bands at 621 k-points) on 16 vCPUs, summing to 11 min.", "BoltzTraP2, band interpolation and Boltzmann transport, 4 runs (14 atoms, 10 bands): from 3 s (63 irreducible k-points) to 8 s (1,243 irreducible k-points) on 4 vCPUs (Intel Xeon), summing to 17 s.", "Together these used 3.0 vCPU-hours."]}}